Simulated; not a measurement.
{"formula": "Ba4Cu2Sc2O9", "space_group": "Fmmm", "property": "electronic permittivity and Born charges", "method": {"name": "HSE06 perturbation theory, with the ions held, on the structure from r²SCAN, in its magnetic order and averaged over that order's domains", "program": "dft", "known_error": "In our tests of HSE06 on 15 magnetic insulators, beside four in which it gave no value or didn't finish, the electronic permittivity was typically 6% from the measured one, and no crystal's mean error was much over 10%, except in two compounds of Eu, whose values were 20 and 51% too high."}, "notes": ["The indices and the reflectance, at normal incidence, hold well below the gap and above the vibrations, and the polarisability is by Clausius and Mossotti's relation. A single permittivity is a mean over directions, and the single index and the reflectance follow from the mean electronic permittivity. The principal indices are listed lowest first, and the birefringence is their spread.", "Tensors have x along a and y in the plane of a and b, and a Born tensor is that of the atom at its site's listed position, with a row for each direction of the field. An element's sites are numbered in the structure's order.", "The structure's stability wasn't tested in HSE06.", "The remaining notes are on the crystal's structure and ground state.", "r²SCAN binds monovalent Cu in oxides too weakly against divalent Cu and the metal, by about 0.1 eV for each Cu atom in our test against measurement. So it makes Cu₂O unstable against CuO and Cu, though the real one is stable.", "r²SCAN can choose the wrong magnetic order, or give one to a crystal that really has none."], "caution": "Some of these results are doubtful; see the notes after them.", "values": {"electronic_permittivity": 4.31, "refractive_index": 2.08, "principal_refractive_indices": [1.955, 2.129, 2.139], "birefringence": 0.184, "reflectance_below_the_gap": 0.122, "electronic_polarisability_Å3_per_formula_unit": 34.1, "electronic_permittivity_tensor": [[3.82, 0, 0], [0, 4.53, 0], [0, 0, 4.57]], "born_charges_e": [{"site": "Ba", "mean": 2.7, "tensor": [[2.93, 0, 0.15], [0, 2.72, 0], [-0.01, 0, 2.46]]}, {"site": "Cu", "mean": 1.27, "tensor": [[0.09, 0, 0], [0, 0.39, 0], [0, 0, 3.32]]}, {"site": "Sc", "mean": 4.26, "tensor": [[4.25, 0, 0], [0, 4.11, 0.63], [0, -0.13, 4.44]]}, {"site": "O1", "mean": -1.41, "tensor": [[-1.5, 0, 0], [0, -0.95, 0], [0, 0, -1.77]]}, {"site": "O2", "mean": -2.75, "tensor": [[-3.64, 0, 0], [0, -2.38, 0], [0, 0, -2.25]]}, {"site": "O3", "mean": -2.82, "tensor": [[-2.43, 0, 0], [0, -3.58, 0], [0, 0, -2.45]]}, {"site": "O4", "mean": -2.33, "tensor": [[-1.69, 0, 0], [0, -1.75, -0.7], [0, -0.18, -3.55]]}]}, "structure": {"cell": {"a": 8.25, "b": 8.325, "c": 15.844}, "sites": [["Ba", "16n", 0.2463, 0, 0.1323], ["Cu", "8h", 0, 0.2281, 0], ["Sc", "8c", 0, 0.25, 0.25], ["O", "4a", 0, 0, 0], ["O", "8f", 0.25, 0.25, 0.25], ["O", "8i", 0, 0, 0.244], ["O", "16m", 0, 0.2314, 0.3884]], "relaxed_in": "r²SCAN", "starting_structure": "a calculated one from the Materials Project"}, "ground_state": {"method": "r²SCAN", "program": "dft", "energy_above_hull_meV_per_atom": 8, "magnetic_order": "antiferromagnetic"}, "notes_on_the_results": {"notes": ["Where the gap without exact exchange is narrow or closed, as it is here, HSE06's electronic permittivity can be far off.", "The remaining notes are on the crystal's structure and ground state.", "Where a spin is spread over several atoms, as here, the gap in r²SCAN was typically about half of HSE06's in our tests."]}, "run_times": {"this_property": ["HSE06 single point (34 atoms, 18 k-points, spin-polarised): 2.9 min on 16 vCPUs (Intel Xeon).", "HSE06 DFPT permittivity and Born charges with their ground state (34 atoms, 18 k-points, further k-points of its own for the field's response, spin-polarised): 17 min on 32 vCPUs (AMD EPYC).", "Together these used 9.6 vCPU-hours."]}}